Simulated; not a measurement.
{"formula": "GdOS", "space_group": "Cmce", "property": "refractive index and optical absorption", "method": {"name": "r²SCAN by independent particles, moved to HSE06's gap, without excitons, local fields, phonons or spin–orbit coupling", "program": "dft", "known_error": "We have no test on magnets, and in our tests on 54 other crystals with direct gaps over 1.2 eV, it missed the refractive index measured below the gap by 3% on average."}, "notes": ["The onsets share the error of HSE06's gap. In our tests on 150 semiconductors to which it gave 1 to 4 eV, HSE06 missed the measured gap by 0.3 eV on average, and was up to about 1 eV too narrow in ionic ones.", "The remaining notes are on the crystal's structure and ground state.", "The gap in r²SCAN is typically 20 to 30% too narrow, by our tests.", "r²SCAN can choose the wrong magnetic order, or give one to a crystal that really has none."], "caution": "Some of these results are doubtful; see the notes after them.", "structure": {"cell": {"a": 12.595, "b": 5.73, "c": 5.719}, "sites": [["Gd", "8d", 0.1628, 0, 0], ["O", "8e", 0.25, 0.2425, 0.25], ["S", "8f", 0, 0.1288, 0.6295]], "relaxed_in": "r²SCAN", "starting_structure": "a calculated one from the Alexandria database"}, "values": {"refractive_index_at_long_wavelengths": 2.33, "electronic_permittivity": 5.45, "refractive_index_at_589_nm": 2.42, "refractive_index_at_589_nm_by_polarisation": {"along a": 2.21, "along b": 2.52, "along c": 2.53}, "birefringence_at_long_wavelengths": 0.272, "birefringence_at_589_nm": 0.319, "abbe_number": null, "onset_of_direct_absorption_at_1_per_μm_eV": 3.21, "onset_above_band_gap_eV": 0.96, "onset_of_direct_absorption_at_10_per_μm_eV": 4.43, "direct_absorption_at_589_nm_per_μm": 0, "efficiency_of_an_ideal_solar_cell_0.5_μm_thick_by_direct_absorption_percent": 1.8}, "ground_state": {"method": "r²SCAN", "program": "dft", "energy_above_hull_meV_per_atom": 23, "magnetic_order": "antiferromagnetic"}, "notes_on_the_results": {"notes": ["Every transition is moved up by 0.83 eV, which makes the least direct gap 3.15 eV, as in HSE06. The band gap in HSE06 is 2.25 eV, and without phonons nothing is absorbed between the two.", "The transition across r²SCAN's least direct gap, at Γ, is forbidden or nearly so: its Kane energy 2|p|²/m is under 0.01 eV. No transition at that point up to 3.0 eV higher has a mean Kane energy of 1 eV.", "Some polarisation reaches 1 per μm at 3.19 eV, and at 3.41 eV all of them do, a spread of 0.22 eV. By axis, it is first reached at 3.41 eV along a, 3.19 eV along b and 3.20 eV along c.", "Up to 10 eV, the mean ε₂, smoothed by 0.1 eV, has peaks of 8.1 at 5.9 eV and 8.1 at 8.3 eV.", "The mean index rises by 0.0730 from 656 to 486 nm, for an Abbe number of 19.5, which doesn't count, since with phonons the crystal would absorb some of that light across its indirect gap.", "Sunlight (AM1.5G) offers 9.7 mA/cm² above the band gap of 2.25 eV, of which a film 500 nm thick on a mirror, with no reflection at its front, absorbs 1.0 by direct transitions. With only the radiative loss of a perfect absorber with that gap, a film's efficiency would be 1.8%. With so indirect a gap a real film also absorbs with a phonon's help, as silicon does, and could be far more efficient.", "In a magnet one shift for all transitions is crude, and those within an ion's own shell, which colour many such crystals, are missing. Local fields, which are strong in a molecule or a molecular ion, would lower the index most along its bonds, and can halve the birefringence. r²SCAN misplaces the f levels of Gd, so the transitions from or to them are unreliable."]}, "run_times": {"this_property": ["HSE06 single point with band energies (12 atoms, 36 k-points, bands at 4 k-points, spin-polarised): 39 s on 16 vCPUs (Intel Xeon).", "r²SCAN single point with independent-particle optics (12 atoms, 200 k-points, 100-point k-mesh for the optics, 150 bands, k·p interpolation between the k-points, spin-polarised): 3.4 min on 4 vCPUs (Intel Xeon).", "r²SCAN single point with independent-particle optics (12 atoms, 200 k-points, 1 k-point for the optics, 67 empty bands, spin-polarised): 81 s on 16 vCPUs (Intel Xeon).", "Together these used 45 vCPU-minutes."]}}